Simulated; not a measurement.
{"formula": "Ca2V2O7(O2)", "space_group": "C2/c", "property": "vacancy", "of": {"defect": "O vacancy", "charge": 0}, "method": {"name": "r²SCAN supercell, relaxed in a fixed cell", "program": "dft", "known_error": "In 25 pure metals the vacancy's energy was 0.3 eV from the measured one on average and up to 1.1 eV off, and O's in twelve oxides 0.8 eV and up to 1.9; no alloy or metallic compound was checked, and of magnetic compounds only two oxides, whose O vacancies were 0.3 and 0.9 eV too high."}, "notes": ["Only the neutral defect was calculated, though in a crystal with a gap a charged one may cost less.", "An element's sites are numbered in the order in which the structure lists them.", "The remaining notes are on the crystal's structure and ground state.", "Where the moments lie on non-metals, the gap in r²SCAN can be far narrower than a hybrid functional's.", "r²SCAN can choose the wrong magnetic order, or give one to a crystal that really has none."], "caution": "The crystal's structure or ground state is in some doubt; see the notes after the results.", "values": {"formation_energy_with_its_atom_put_in_its_element_eV": null, "element_as": null, "change_of_net_moment_muB": null}, "structure": {"cell": {"a": 15.507, "b": 6.539, "c": 8.465, "beta": 114.43}, "sites": [["Ca", "8f", 0.2262, 0.0899, 0.298], ["V", "8f", 0.1206, 0.3845, 0.8524], ["O", "4e", 0, 0.5373, 0.25], ["O", "8f", 0.0368, 0.0988, 0.314], ["O", "8f", 0.1459, 0.2813, 0.0459], ["O", "8f", 0.1484, 0.2214, 0.7256], ["O", "8f", 0.2002, 0.4194, 0.3922]], "relaxed_in": "r²SCAN", "starting_structure": "a calculated one from the Alexandria database"}, "ground_state": {"method": "r²SCAN", "program": "dft", "energy_above_hull_meV_per_atom": 33, "magnetic_order": "antiferromagnetic", "kind_of_order_is_decided_in_this_method": false}, "notes_on_the_results": {"notes": ["Its energy isn't settled. Of the 68 atoms over 5.0 Å away, it moves 2 by more than the 0.5 Å that is allowed. The largest such move is O's 3.59 Å, so the supercell may be too small for it, or the crystal unstable. It changes the moments of atoms over 5.0 Å away by up to 0.6 μB, so the supercell has left the crystal's magnetic state. In a supercell of 104 atoms that repeats every 10.7 Å, the calculation gave 1.26 eV for the vacancy on O3, against O₂ molecules. The cell's net moment changed by 2.00 μB. A lone vacancy's energy in this crystal may be very different, so nothing here counts as a value. A learned potential (PET-OMat) gave DFT its first guess.", "The remaining notes are on the crystal's structure and ground state.", "The magnetic order is undecided, since the lowest states are too close to rank with confidence.", "The gap depends on the order: in r²SCAN and on the same k-points, another state, with a net moment of 2.0 μB per formula unit, has a gap that is 0.05 eV narrower."]}, "run_times": {"this_property": ["The learned potential PET-OMat, relaxations of a supercell with a vacancy (103 atoms, 5 defect positions): 8.4 min on 16 vCPUs (AMD EPYC).", "r²SCAN relaxation in a fixed cell, 7 runs (4 k-points, spin-polarised): from 2.1 min (103 atoms, 10 steps) to 17 min (103 atoms, 31 steps) on 16 vCPUs (Intel Xeon), summing to 70 min.", "r²SCAN single point, 8 runs (spin-polarised): from 20 s (26 atoms, 48 k-points) to 3.4 min (103 atoms, 4 k-points) on 16 vCPUs (Intel Xeon), summing to 16 min.", "r²SCAN single point (26 atoms, 16 k-points, spin-polarised): 46 s on 4 vCPUs (Intel Xeon).", "Together these used 25 vCPU-hours.", "Its runs, timed or not, include those on the perfect crystal, but not any shared ones behind its element's energy."]}}